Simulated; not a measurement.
{"formula": "SiC", "space_group": "R3m", "property": "infrared spectrum", "method": {"name": "r²SCAN, from the harmonic vibrations at Γ and the Born charges", "program": "dft", "known_error": "In our tests of r²SCAN on 200 measured infrared and Raman lines of 41 crystals, half of the frequencies were within 1.6% and nine in ten within 7%, soft ones worst, but no intensity was compared with a measurement."}, "notes": ["By symmetry, the optical modes are 17A1 + 17E, seen in both Raman and infrared spectra.", "Only a few kinds of bond are examined in naming a mode's motion, so it may also stretch others.", "The lines are at their harmonic, transverse frequencies. Stability away from Γ wasn't calculated. Intensities are areas, averaged over directions and for a mole of the formula as it's written. A relative one has the largest as 100. Brackets give the direction of the field that is absorbed. Only the main shares of the kinetic energy are given.", "The remaining notes are on the crystal's structure and ground state.", "The gap in r²SCAN is typically 20 to 30% too narrow, by our tests."], "structure": {"cell": {"a": 3.078, "c": 68.004}, "sites": [["Si", "3a", 0, 0, 0], ["Si", "3a", 0, 0, 0.0741], ["Si", "3a", 0, 0, 0.1482], ["Si", "3a", 0, 0, 0.2223], ["Si", "3a", 0, 0, 0.2963], ["Si", "3a", 0, 0, 0.4445], ["Si", "3a", 0, 0, 0.5926], ["Si", "3a", 0, 0, 0.7037], ["Si", "3a", 0, 0, 0.8519], ["C", "3a", 0, 0, 0.0278], ["C", "3a", 0, 0, 0.1019], ["C", "3a", 0, 0, 0.1759], ["C", "3a", 0, 0, 0.25], ["C", "3a", 0, 0, 0.3241], ["C", "3a", 0, 0, 0.4723], ["C", "3a", 0, 0, 0.6205], ["C", "3a", 0, 0, 0.7316], ["C", "3a", 0, 0, 0.8797]], "relaxed_in": "r²SCAN", "starting_structure": "a measured one from the Crystallography Open Database"}, "values": {"infrared_active_lines": 34, "strongest_line_cm-1": 800, "its_intensity_km_per_mol": 1677, "total_intensity_km_per_mol": 2591, "highest_polar_longitudinal_frequency_cm-1": 978, "lines": [{"frequency_cm-1": 103, "symmetry": "E (⊥ c)", "relative_intensity": 0, "raman_active": true, "kinetic_energy": "Si 71%, C 29%"}, {"frequency_cm-1": 104, "symmetry": "E (⊥ c)", "relative_intensity": 0, "raman_active": true, "kinetic_energy": "Si 71%, C 29%"}, {"frequency_cm-1": 185, "symmetry": "E (⊥ c)", "relative_intensity": 0, "raman_active": true, "kinetic_energy": "Si 72%, C 28%"}, {"frequency_cm-1": 189, "symmetry": "E (⊥ c)", "relative_intensity": 0, "raman_active": true, "kinetic_energy": "Si 72%, C 28%"}, {"frequency_cm-1": 193, "symmetry": "A1 (∥ c)", "relative_intensity": 0, "raman_active": true, "kinetic_energy": "Si 71%, C 29%"}, {"frequency_cm-1": 194, "symmetry": "A1 (∥ c)", "relative_intensity": 0, "raman_active": true, "kinetic_energy": "Si 71%, C 29%"}, {"frequency_cm-1": 241, "symmetry": "E (⊥ c)", "relative_intensity": 0, "raman_active": true, "kinetic_energy": "Si 74%, C 26%"}, {"frequency_cm-1": 243, "symmetry": "E (⊥ c)", "relative_intensity": 0, "raman_active": true, "kinetic_energy": "Si 74%, C 26%"}, {"frequency_cm-1": 268, "symmetry": "E (⊥ c)", "relative_intensity": 0, "raman_active": true, "kinetic_energy": "Si 75%, C 25%"}, {"frequency_cm-1": 268, "symmetry": "E (⊥ c)", "relative_intensity": 0, "raman_active": true, "kinetic_energy": "Si 75%, C 25%"}, {"frequency_cm-1": 367, "symmetry": "A1 (∥ c)", "relative_intensity": 0, "raman_active": true, "kinetic_energy": "Si 75%, C 25%"}, {"frequency_cm-1": 371, "symmetry": "A1 (∥ c)", "relative_intensity": 0, "raman_active": true, "kinetic_energy": "Si 74%, C 26%"}, {"frequency_cm-1": 510, "symmetry": "A1 (∥ c)", "relative_intensity": 0, "raman_active": true, "kinetic_energy": "Si 82%, C 18%"}, {"frequency_cm-1": 513, "symmetry": "A1 (∥ c)", "relative_intensity": 0, "raman_active": true, "kinetic_energy": "Si 82%, C 18%"}, {"frequency_cm-1": 600, "symmetry": "A1 (∥ c)", "relative_intensity": 0, "raman_active": true, "kinetic_energy": "Si 96%"}, {"frequency_cm-1": 602, "symmetry": "A1 (∥ c)", "relative_intensity": 0, "raman_active": true, "kinetic_energy": "Si 96%"}, {"frequency_cm-1": 769, "symmetry": "E (⊥ c)", "relative_intensity": 0, "raman_active": true, "kinetic_energy": "C 74%, Si 26%", "motion": "stretches Si–C"}, {"frequency_cm-1": 770, "symmetry": "E (⊥ c)", "relative_intensity": 0, "raman_active": true, "kinetic_energy": "C 74%, Si 26%", "motion": "stretches Si–C"}, {"frequency_cm-1": 774, "symmetry": "E (⊥ c)", "relative_intensity": 0, "raman_active": true, "kinetic_energy": "C 73%, Si 27%", "motion": "stretches Si–C"}, {"frequency_cm-1": 776, "symmetry": "E (⊥ c)", "relative_intensity": 0, "raman_active": true, "kinetic_energy": "C 73%, Si 27%", "motion": "stretches Si–C"}, {"frequency_cm-1": 786, "symmetry": "E (⊥ c)", "relative_intensity": 0, "raman_active": true, "kinetic_energy": "C 73%, Si 27%", "motion": "stretches Si–C"}, {"frequency_cm-1": 787, "symmetry": "A1 (∥ c)", "relative_intensity": 53, "raman_active": true, "kinetic_energy": "C 70%, Si 30%", "motion": "stretches Si–C"}, {"frequency_cm-1": 789, "symmetry": "E (⊥ c)", "relative_intensity": 0, "raman_active": true, "kinetic_energy": "C 73%, Si 27%", "motion": "stretches Si–C"}, {"frequency_cm-1": 796, "symmetry": "E (⊥ c)", "relative_intensity": 0, "raman_active": true, "kinetic_energy": "C 71%, Si 29%", "motion": "stretches Si–C"}, {"frequency_cm-1": 797, "symmetry": "E (⊥ c)", "relative_intensity": 0, "raman_active": true, "kinetic_energy": "C 71%, Si 29%", "motion": "stretches Si–C"}, {"frequency_cm-1": 800, "symmetry": "E (⊥ c)", "relative_intensity": 100, "raman_active": true, "kinetic_energy": "C 70%, Si 30%", "motion": "stretches Si–C"}, {"frequency_cm-1": 852, "symmetry": "A1 (∥ c)", "relative_intensity": 0, "raman_active": true, "kinetic_energy": "C 96%", "motion": "stretches Si–C"}, {"frequency_cm-1": 853, "symmetry": "A1 (∥ c)", "relative_intensity": 0, "raman_active": true, "kinetic_energy": "C 96%", "motion": "stretches Si–C"}, {"frequency_cm-1": 892, "symmetry": "A1 (∥ c)", "relative_intensity": 0, "raman_active": true, "kinetic_energy": "C 82%, Si 18%", "motion": "stretches Si–C"}, {"frequency_cm-1": 893, "symmetry": "A1 (∥ c)", "relative_intensity": 0, "raman_active": true, "kinetic_energy": "C 82%, Si 18%", "motion": "stretches Si–C"}, {"frequency_cm-1": 932, "symmetry": "A1 (∥ c)", "relative_intensity": 0, "raman_active": true, "kinetic_energy": "C 74%, Si 26%", "motion": "stretches Si–C"}, {"frequency_cm-1": 938, "symmetry": "A1 (∥ c)", "relative_intensity": 0, "raman_active": true, "kinetic_energy": "C 75%, Si 25%", "motion": "stretches Si–C"}, {"frequency_cm-1": 962, "symmetry": "A1 (∥ c)", "relative_intensity": 0, "raman_active": true, "kinetic_energy": "C 71%, Si 29%", "motion": "stretches Si–C"}, {"frequency_cm-1": 963, "symmetry": "A1 (∥ c)", "relative_intensity": 0, "raman_active": true, "kinetic_energy": "C 71%, Si 29%", "motion": "stretches Si–C"}]}, "measured": ["Measured on SiC (zincblende, F-43m): zone-centre LO phonon 962 cm⁻¹ (298 K).", "Measured on SiC (β, F-43m): zone-centre LO phonon 970 cm⁻¹.", "Measured on SiC (3C, F-43m): zone-centre LO phonon 972.7 cm⁻¹ (Raman scattering)."], "ground_state": {"method": "r²SCAN", "program": "dft", "energy_above_hull_meV_per_atom": 0, "magnetic_order": "none"}, "notes_on_the_results": {"notes": ["The Born charges, as means over directions and each element's atoms, are 2.73 for Si and −2.73 for C."]}, "run_times": {"this_property": ["r²SCAN DFPT Γ-point phonons, permittivity and Born charges with their ground state (18 atoms, 64 k-points, further k-points of its own for the field's response): 91 s on 4 vCPUs (Intel Xeon 6975P-C)."]}}